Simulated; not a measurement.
{"formula": "Mg4Ta2O9", "space_group": "P-3c1", "property": "an insulator's quasiparticle gap, as photoemission measures it", "method": {"name": "G₀W₀, starting from the crystal as relaxed in r²SCAN", "program": "dft", "settings": {"start": "PBE"}, "as_run": ["G₀W₀ from PBE, by the DFT code, on the structure that r²SCAN relaxed in the DFT code, with the screening's full dependence on frequency and without spin–orbit coupling or phonons."], "by_quantity": ["band gap, least direct gap: G₀W₀ from PBE"], "in_general": "One step of many-body perturbation theory corrects a starting functional's band edges for screened exchange and correlation. Excitons, phonons and spin–orbit coupling, which usually lower absorption edges, are left out. Started from r²SCAN it averaged 0.1 eV above 24 simple solids' measured gaps, and started from HSE06 0.3, scattering by 0.2. From r²SCAN, shallow filled d levels left gaps too narrow, by 1.4 eV in CuCl and 0.5 in ZnO, probably partly because our basis is incomplete. The DFT code calculates the quasiparticle levels. Our own scripts extrapolate them in plane waves and k-points, interpolate the corrections onto the crystal's denser bands, and for heavy atoms may estimate spin–orbit coupling from its effect in r²SCAN.", "caveats": ["One step of GW depends on its start. From PBE it usually leaves gaps too narrow, most with shallow filled d levels, or where it more than doubles PBE's gap."]}, "notes": ["G₀W₀ from PBE, by the DFT code, on the structure that r²SCAN relaxed in the DFT code, with the screening's full dependence on frequency and without spin–orbit coupling or phonons."], "structure": {"cell": {"a": 5.155, "c": 14.029}, "sites": [["Mg", "4d", "1/3", "2/3", 0.0162], ["Mg", "4d", "1/3", "2/3", 0.3094], ["Ta", "4c", 0, 0, 0.1427], ["O", "6f", 0.2885, 0, 0.25], ["O", "12g", 0.0287, 0.3467, 0.9153]], "relaxed_in": "r²SCAN", "starting_structure": "a measured one from the Crystallography Open Database"}, "values": {"band_gap_by_G₀W₀_from_PBE_in_eV": 6.67, "least_direct_gap_by_G₀W₀_from_PBE_in_eV": 6.67, "excess_of_the_least_direct_gap_over_the_band_gap_by_G₀W₀_from_PBE_in_eV": 0}, "notes_on_the_results": {"notes": ["Band gap by G₀W₀: 6.67 eV, direct, at Γ. Other k-points, in another valley or along a flat band, lie so near an edge in energy that whether the gap is direct is too close to tell. Taken at face value, the valence band is 0.02 eV lower at K than at Γ.", "In PBE, G₀W₀'s two edge states lie 4.36 eV apart. With bare exact exchange in place of PBE's exchange and correlation they would lie 15.1 eV apart, so screening takes back 8.4 eV. The quasiparticles' weights Z are 0.77 at the top and 0.82 at the bottom.", "Convergence: 24 k-points, with the screening and the empty bands cut off at 100 eV, give an unconverged 6.29 eV. Extrapolating the mesh, from 9 and 24 points, changes that by 0.00 eV. Extrapolating the basis, by runs with harder PAW files and cutoffs of up to 260 eV on a coarser mesh, and by a remainder that is fitted to higher cutoffs in small cells, changes it by +0.38 eV. The numerical error is about ±0.08 eV, mostly from the basis.", "Spin–orbit coupling narrows r²SCAN's gap by 0.06 eV."], "on_the_method": {"caveats": ["The numerical error is about ±0.08 eV, mostly from the basis."], "uncertainty_of_the_calculation": {"band gap": "0.08 eV"}}}, "run_times": {"this_calculation": ["G₀W₀@PBE quasiparticle energies with their ground state, 3 runs (30 atoms): from 82 s (4 k-points, 853 bands, 100 eV screening cutoff) to 3.3 min (9 k-points, 853 bands, 100 eV screening cutoff) on 4 vCPUs (AMD EPYC), summing to 7.3 min.", "G₀W₀@PBE quasiparticle energies with their ground state, 2 runs (30 atoms): 5.8 min (4 k-points, 1,702 bands, 165 eV screening cutoff) and 11 min (24 k-points, 853 bands, 100 eV screening cutoff) on 16 vCPUs.", "G₀W₀@PBE quasiparticle energies with their ground state (30 atoms, 4 k-points, 3,222 bands, 260 eV screening cutoff): 9.1 min on 60 vCPUs (AMD EPYC).", "r²SCAN single point with band energies (30 atoms, 36 k-points, bands at 4 k-points): 7 s on 4 vCPUs (AMD EPYC).", "r²SCAN+SOC single point with band energies (30 atoms, 36 k-points, with a search for the band edges over many further k-points): 2.8 min on 16 vCPUs (AMD EPYC).", "Together these used 15 vCPU-hours."]}}